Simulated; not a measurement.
{"formula": "Sr2UNpN6", "space_group": "C2/m", "property": "Bader charges", "method": {"name": "r²SCAN, with Bader's analysis of the density", "program": "our DFT code", "known_error": "In our tests on over 100 crystals, our DFT code's and VASP's mean charges of an element differed by 0.01 e in the median, and by about 0.3 e at most, in perchlorates, where our DFT code's match a calculation with all the electrons."}, "notes": ["A Bader charge is not an oxidation state: in a salt it's usually smaller, and in an alloy it also counts how the atoms share the space.", "Our own script averages the atoms' charges, and gives any maximum of the density on a bond between two like atoms of a non-metal or metalloid to those atoms.", "Electrons between the atoms, as in an electride, count as an atom's unless the density has a maximum there.", "The values leave out spin–orbit coupling.", "The remaining notes are on the crystal's structure and ground state.", "In our tests against measurement, r²SCAN bound U₂N₃ too strongly, by 0.12 to 0.15 eV per atom, though it had UN's formation energy right.", "DFT can miss strong correlation in the 5f bands of uranium and neptunium, so the real states at the Fermi level may be quite different."], "caution": "The crystal's structure or ground state is in some doubt; see the notes after the results.", "values": {"mean_charges_e": {"Sr": 1.57, "U": 2.5, "Np": 2.41, "N": -1.34}, "mean_basin_volumes_Å3": {"Sr": 17.1, "U": 14.8, "Np": 13.9, "N": 14.6}}, "structure": {"cell": {"a": 10.24, "b": 5.949, "c": 6, "beta": 124.78}, "sites": [["Sr", "4i", 0.2515, 0, 0.7547], ["U", "2a", 0, 0, 0], ["Np", "2d", 0, 0.5, 0.5], ["N", "4i", 0.2745, 0, 0.3281], ["N", "8j", 0.0285, 0.2435, 0.7857]], "relaxed_in": "r²SCAN", "starting_structure": "a calculated one from the Alexandria database"}, "ground_state": {"method": "r²SCAN", "program": "our DFT code", "energy_above_hull_meV_per_atom": 77, "magnetic_order": "none"}, "notes_on_the_results": {"notes": ["The remaining notes are on the crystal's structure and ground state.", "The crystal's relaxation began in space group P2_1/c with 20 atoms in the primitive cell, and ended within 0.03 Å of the higher symmetry of space group C2/m.", "Started from a learned potential's guess instead, DFT relaxes the crystal into another form, with space group P2_1/c and 15.23 Å³ per atom, which is 4 meV per atom lower.", "Spin–orbit coupling takes the ground state's density of states at the Fermi level from 0.47 to 0.36 per eV per atom."]}, "run_times": {"this_property": ["Our DFT code, r²SCAN single point with Bader charges (10 atoms, 576 k-points): 43 s on 16 vCPUs (Intel Xeon)."]}}